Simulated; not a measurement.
{"formula": "Y2MgRu", "space_group": "Pnma", "property": "relaxed structure and formation energy", "method": {"name": "r²SCAN", "program": "dft", "known_error": "On alloys and other crystals with few anions or none in our tests, it missed measured formation enthalpies by 0.05 eV per atom and volumes by 1.5% on average. Its competing phases and elements may have used any of our builds. Put on one zero, their energies agreed within 0.13 meV per atom in nine of ten, but about one magnetic run in fifty ended in another state."}, "notes": ["A learned potential took the relaxation's first steps, and DFT finished it. No distortion of lower symmetry was looked for, except any that an order of spins or orbitals brings, so the crystal may be unstable against one.", "The hull is built from a list of measured and predicted phases of these elements, in the same method. Most of those were relaxed by a learned potential and then loosely by DFT, which in a few left the potential's cell as it was.", "In our tests the cohesive energies of 22 transition metals missed by 0.4 eV per atom on average, and a compound carries its elements' errors in proportion.", "The states at the Fermi level are averaged over about 0.1 eV.", "The formation energy is relative to hcp Y (ferromagnetic in r²SCAN, unlike the real metal; the moments lower that metal by about 40 meV per Y atom), hcp Mg and hcp Ru."], "structure": {"cell": {"a": 7.536, "b": 7.255, "c": 7.462}, "sites": [["Y", "8d", 0.1629, 0.0036, 0.1607], ["Mg", "4c", 0.0093, 0.25, 0.4816], ["Ru", "4c", 0.3623, 0.25, 0.3638]], "relaxed_in": "r²SCAN", "before_relaxation": {"source": "a calculated one from the Open Quantum Materials Database", "space_group": "Pnma", "cell": {"a": 7.531, "b": 7.315, "c": 7.411}, "sites": [["Y", "8d", 0.1641, 0.0033, 0.1621], ["Mg", "4c", 0.0081, 0.25, 0.4847], ["Ru", "4c", 0.3656, 0.25, 0.3668]]}}, "values": {"formation_energy_eV_per_atom": -0.214, "energy_above_hull_meV_per_atom": 71, "cohesive_energy_eV_per_atom": 4.28, "band_gap_eV": 0.0, "states_at_fermi_level_per_eV_per_atom": 0.56, "unenhanced_sommerfeld_coefficient_mJ_per_K2_per_mol_of_atoms": 1.31, "density_g_per_cm3": 4.94, "volume_Å3_per_atom": 25.5, "magnetic_order": "none", "dimensions_of_bonding": 3, "is_polar": false, "nearest_neighbours_Å": {"Y–Ru": 2.78, "Mg–Ru": 2.8}, "neighbours": {"Y": "3 Ru (1 at 2.78 and 2 at 2.89 Å), 4 Mg at 3.20 to 3.49 Å and 3 Y (1 at 3.43, 1 at 3.58 and 1 at 3.68 Å)", "Mg": "2 Ru at 2.80 Å (95° apart), 8 Y at 3.20 to 3.49 Å and 2 Mg at 3.64 Å", "Ru": "6 Y (2 at 2.78 and 4 at 2.89 Å) and 2 Mg at 2.80 Å"}, "lowest_mixture_of_other_formulas": [{"formula": "Y2Mg2Ru", "space_group": "I4/mmm", "share_of_atoms": 0.556, "formation_energy_eV_per_atom": -0.246, "structure_is_by_analogy": true}, {"formula": "Y7Ru3", "space_group": "Pnma", "share_of_atoms": 0.278, "formation_energy_eV_per_atom": -0.326, "structure_is_by_analogy": true}, {"formula": "Y3MgRu2", "space_group": "P4/mmm", "share_of_atoms": 0.167, "formation_energy_eV_per_atom": -0.303, "structure_is_by_analogy": true}], "energy_above_that_mixture_meV_per_atom": 63}, "notes_on_the_results": {"notes": ["The crystal lies 71 meV per atom above another structure of this formula, one built by analogy with a form of Sc₂MgRu, in space group P4/mmm. That structure has a formation energy of −0.285 eV per atom and 24.2 Å³ per atom, and is listed with 4 atoms in its primitive cell. On its own mesh of k-points, that structure's gap is zero in r²SCAN.", "No lower state came from starting with parallel or opposed spins."]}, "run_times": {"relaxation_and_ground_state": ["The learned potential PET-MAD, first guess at the structure, which DFT may not use (16 atoms): 10 s on 4 vCPUs (AMD EPYC).", "r²SCAN single point, 3 runs (16 atoms): from 22 s (96 k-points, light settings) to 34 s (36 k-points, spin-polarised) on 4 vCPUs (Intel Xeon), summing to 83 s.", "r²SCAN single point, 9 runs: from 13 s (16 atoms, 96 k-points, spin-polarised, light settings) to 58 s (32 atoms, 48 k-points, spin-polarised, light settings) on 16 vCPUs (Intel Xeon), summing to 4.0 min.", "r²SCAN relaxation (16 atoms, 96 k-points, 4 steps): 18 s on 16 vCPUs (Intel Xeon).", "r²SCAN single point with band energies (16 atoms, 108 k-points, bands at 128 k-points): 21 s on 16 vCPUs (Intel Xeon).", "Together these used 81 vCPU-minutes."]}}